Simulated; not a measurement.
{"step": "SiCH3* + H* → CH4* + Si*", "face": "δ-Ni₂Si(100)", "about": "Part of a network of reactions for the thermal atomic layer deposition of Ni2Si on itself. The slab was cut from the crystal at rev-vdW-DF2's lattice (a = 5.016, b = 3.715, c = 7.040 Å), and is 6.9 Å thick, with its lowest 44% of atoms held and Ni outermost. In rev-vdW-DF2 it had the lowest surface energy, by only 1 to 3%, of 57 endings of 9 low-index faces that aren't polar, each in its smallest cell, at chemical potentials midway between those of the film's equilibria with its two neighbouring solids. In rev-vdW-DF2's tests of this slab with Cl, CO and an adatom, a finer k-mesh than the energies' moved an energy of adsorption by up to 0.007 eV (0.5%), a wider cell (where the site was the same) by 0.009 eV (0.7%), and more held layers by 0.07 eV (5.0%), where the percentages are of those energies' mean size. The film is taken to be this form of the crystal, though it may grow in another, or be amorphous.", "method": "Plane-wave PAW DFT in our DFT code. rev-vdW-DF2 made the structures and vibrations, from starts that learned potentials proposed, and r²SCAN+rVV10, optB88-vdW and RPBE are single points on those structures. optB88-vdW is close kin to rev-vdW-DF2, so their agreement shows little, and RPBE has no dispersion, so it binds large fragments too weakly. A star marks what is adsorbed. Each fragment is alone in its cell on a clean face, where a film that grows is crowded and rough. Energies are electronic, with no zero-point energy unless they say so. The slab is Ni48Si24, with its lowest 32 atoms held, in a cell of 1.05 nm² by 22.5 Å, with a dipole correction. Its k-mesh is 2×2 shifted for structures and 3×3 for energies, which are extrapolated from a Gaussian smearing of 0.2 eV. Each energy had a search for lower electronic states. rev-vdW-DF2's also tested for a magnet, and the other methods have spin only where it found one. Wavenumbers are with the slab held still, so by the reduced mass the stretch of a bond to one of its atoms is too low, by up to about half where that atom is much the lighter. Reactants and products are each at their lowest found, and apart, from runs that aren't among those timed here. Atoms count as bonded within 1.22 times the sum of their covalent radii plus 0.1 Å, and hollows of different stacking aren't told apart.", "search": "The learned potential PET-MAD began 18 scans and 40 guesses with the bonds half made, and refined the lowest, which it also tried at 24 other places. Another learned potential climbed from 32 copies of the lowest tops. DFT tried 4 of the lowest paths, and a lower one may exist. Moves between sites and conformers are taken to be faster than the step. One calculator jumped between all these structures, which is the likely cause of any warning on its trajectory's energy.", "known_errors": ["Against 15 barriers of small molecules on Ru, Rh, Ir and NiAl, derived from measurements (three are those of functionals that match molecular beams, one of them RPBE), the mean absolute error was 0.41 eV (46% of the mean size) in rev-vdW-DF2, 0.50 (55%) in r²SCAN+rVV10, 0.35 (39%) in optB88-vdW and 0.16 (18%) in RPBE. On average rev-vdW-DF2 put the 7 from the gas 0.56 eV (77%) too low, the 5 splittings on the surface 0.29 eV (31%) too low and the 3 recombinations 0.28 eV (22%) too high. In rev-vdW-DF2, 29 differences between them of over 0.2 eV (0.87 on average) were 58% off, and 86% had the right sign. So rev-vdW-DF2 missed our pass mark (0.2 eV and 25%, with differences under 50% off and 85% right in sign). RPBE met it. Trends between faces are barely tested. No measured case had a halogen, a precursor or a large ligand, or was on Mo or a silicide.", "A random 162 steps were searched again on PET-MAD alone, about three times as hard and from another seed. In rev-vdW-DF2 its top was over 0.1 eV lower (about 14% of a typical barrier) in 24, and that much higher in 11. Only 10 of the lower ones were converged saddles that lead to the products, and those were at most 0.5 eV lower.", "As a test of the program alone, VASP made r²SCAN+rVV10 single points on the same structures for 1099 steps of smaller fragments without spin. Its barriers differed from our DFT code's by a mean 0.004 eV (0.6% of their mean size), and by at most 0.03."], "outcome": "The top is a saddle that was converged on DFT's forces, with a negative curvature along its mode. DFT relaxations from its two sides gave the structures before and after it. Those could stop at 0.05 eV/Å, so either may be a shelf and no true minimum.", "top_above_the_reactants_eV": {"rev-vdW-DF2": 2.02, "r²SCAN+rVV10": 2.14, "optB88-vdW": 2.05, "RPBE": 2.03, "range": "0.12 eV, 6% of their mean size (0.12 eV without RPBE)"}, "reaction_energy_eV": {"rev-vdW-DF2": 0.12, "r²SCAN+rVV10": 0.3, "optB88-vdW": 0.05, "RPBE": 0.03, "range": "0.27 eV, 216% of their mean size (0.25 eV without RPBE)", "signs": "too near zero to tell"}, "rates": {"about": "By transition-state theory, at kT/h over the highest in free energy of the top and the two sides, with no tunnelling, diffusion or count of equivalent paths. Where two fragments meet, a constant is per site, and is to be multiplied by both coverages. The adsorbate's atoms vibrate harmonically on a rigid slab, with imaginary modes and those under 50 cm⁻¹ raised to that, which understates the entropy of what is loosely bound.", "°C": [200, 300, 400], "forward": {"rev-vdW-DF2_zero_point_change_to_the_top_eV": -0.04, "rev-vdW-DF2_prefactor_over_the_top_at_300_°C_per_s": "5.9e+12", "log10_rate_constant_per_s": {"rev-vdW-DF2": [-8.4, -4.6, -2.0], "r²SCAN+rVV10": [-9.7, -5.8, -3.0], "optB88-vdW": [-8.7, -4.9, -2.2], "RPBE": [-8.5, -4.8, -2.1], "range": [1.3, 1.2, 1.0], "range_without_RPBE": [1.3, 1.2, 1.0]}}, "backward": {"rev-vdW-DF2_zero_point_change_to_the_top_eV": -0.11, "rev-vdW-DF2_prefactor_over_the_top_at_300_°C_per_s": "2.7e+11", "log10_rate_constant_per_s": {"rev-vdW-DF2": [-7.5, -4.2, -1.9], "r²SCAN+rVV10": [-6.9, -3.7, -1.5], "optB88-vdW": [-8.6, -5.1, -2.7], "RPBE": [-8.7, -5.2, -2.7], "range": [1.8, 1.5, 1.2], "range_without_RPBE": [1.7, 1.4, 1.2]}}}, "in_rev-vdW-DF2": {"apart": {"SiCH3*": "Si to 4 Ni and 3 Si", "H*": "H to 2 Ni", "CH4*": "no bond to the slab", "Si*": "Si to 4 Ni and 1 Si"}, "along_the_path": {"before": {"eV_against_the_top_on_the_structures_mesh": -2.03, "parting_C1–Si5_Å": 1.89, "forming_C1–H6_Å": 3.43, "bonded": "Si to 4 Ni and 3 Si; H to 2 Ni"}, "top": {"eV_against_the_top_on_the_structures_mesh": 0.0, "parting_C1–Si5_Å": 2.16, "forming_C1–H6_Å": 1.4, "bonded": "Si to 4 Ni and 3 Si"}, "after": {"eV_against_the_top_on_the_structures_mesh": -1.8, "parting_C1–Si5_Å": 4.6, "forming_C1–H6_Å": 1.12, "bonded": "Si to 3 Ni and 3 Si"}}, "at_the_top": {"bonds_to_the_slab_Å": {"Si5–Ni(s)": [2.28, 2.29, 2.33, 2.41], "Si5–Si(s)": [2.46, 2.53, 2.74]}, "own_bonds_Å": {"C1–H2": 1.1, "C1–H3": 1.1, "C1–H4": 1.09, "C1–Si5": 2.16, "C1–H6": 1.4, "Si5–H6": 1.7}, "bader_charge_e": 0.48, "bader_charges_e": {"C1": -0.42, "H2": 0.07, "H3": 0.07, "H4": 0.06, "Si5": 0.74, "H6": -0.04}, "work_function_eV": {"clean": 4.95, "with_it": 4.3}, "d_band_centre_of_the_bonded_atoms_when_clean_eV": -1.72, "largest_move_of_a_slab_atom_Å": 0.33, "wavenumbers_cm-1": "1297i 99 111 121 222 248 299 448 479 817 946 1137 1356 1376 1569 2924 2989 3079", "structure_Å": "C1 0.00 0.00 2.34; H2 0.72 -0.65 2.87; H3 0.33 1.04 2.51; H4 -1.02 -0.17 2.69; Si5 -0.18 0.38 0.23; H6 0.22 -0.89 1.29; Ni(s) -0.30 0.14 -2.05; Ni(s) 1.26 1.83 -1.06; Si(s) -1.94 -1.56 -0.57; Si(s) 2.11 -0.33 -0.59; Si(s) -0.95 2.59 -0.52; Ni(s) 0.33 -1.77 -0.50; Ni(s) -2.28 0.70 -0.58"}}, "notes_on_the_results": {"doubts": ["Si* moves an atom of the slab by 0.76 Å, so it doesn't simply lie on the face as that was cut."]}, "run_times": ["a search for a fragment's poses with the learned potential PET-MAD (77 atoms): 162 s on 16 vCPUs (AMD EPYC).", "a search for a step's saddles with the learned potential PET-MAD (78 atoms): 1,790 s on 16 vCPUs (AMD EPYC).", "rev-vdW-DF2 search for a saddle and its ends in our DFT code, with the learned potential PET-MAD choosing the steps, 2 runs (78 atoms): 604 to 778 s each on 16 vCPUs (AMD EPYC).", "rev-vdW-DF2 relaxation of a slab in our DFT code (72 atoms): 23 s on 16 vCPUs (AMD EPYC).", "rev-vdW-DF2 single point on a slab in our DFT code, with a search for lower electronic states, 3 runs (72 to 78 atoms): 21 to 200 s each on 16 vCPUs (AMD EPYC).", "r²SCAN+rVV10 single point on a slab in our DFT code, with a search for lower electronic states, 2 runs (72 to 78 atoms): 89 to 138 s each on 16 vCPUs (AMD EPYC).", "optB88-vdW single point on a slab in our DFT code, with a search for lower electronic states, 2 runs (72 to 78 atoms): 32 to 73 s each on 16 vCPUs (AMD EPYC).", "RPBE single point on a slab in our DFT code, with a search for lower electronic states, 2 runs (72 to 78 atoms): 26 to 29 s each on 16 vCPUs (AMD EPYC).", "searches for saddles and their ends with a learned potential, and not DFT (78 atoms): 25 s on one shared H100.", "rev-vdW-DF2 force constants of an adsorbate by finite differences in our DFT code (78 atoms): 935 s on 16 vCPUs (AMD EPYC)."]}